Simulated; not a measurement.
{"formula": "K3CeY3Se8", "space_group": "R-3m", "property": "electric field gradients and quadrupole couplings", "method": {"name": "r²SCAN+rVV10", "program": "dft", "known_error": "In our tests on 74 crystals, 83 quadrupole couplings of various elements lay typically 10% from the measured ones, and within 25% four times in five, though small ones can be far off."}, "notes": ["The gradients are for atoms at rest. Vzz is the tensor's principal value of largest size. A coupling is the size of eQVzz/h, for the isotope's tabulated quadrupole moment Q (Stone, IAEA, INDC(NDS)-0833, 2021). A site's number counts its element's sites in the structure's order.", "Spin–orbit coupling is left out, which can move the gradients at and beside Ce. In our tests it moved some heavy elements' by next to nothing, and Bi's in Bi₂Se₃ by over half.", "The remaining notes are on the crystal's structure and ground state.", "r²SCAN leaves the 4f electron of trivalent Ce at the Fermi level, which can make an insulator a metal. A partly filled 4f shell has several states in r²SCAN, and a calculation can end in one that is up to 0.1 eV per atom above the lowest.", "The gap in r²SCAN+rVV10 is typically 20 to 30% too narrow, by our tests."], "caution": "The crystal's structure or ground state is in some doubt; see the notes after the results.", "structure": {"cell": {"a": 8.326, "c": 22.863}, "sites": [["K", "9d", 0.5, 0, 0.5], ["Ce", "3a", 0, 0, 0], ["Y", "9e", 0.5, 0, 0], ["Se", "6c", 0, 0, 0.2643], ["Se", "18h", 0.1665, 0.8335, 0.0683]], "relaxed_in": "r²SCAN+rVV10", "starting_structure": "a calculated one from the Alexandria database"}, "values": {"sites": {"K": {"Vzz_1e21_V_per_m2": -1.34, "asymmetry": 0.33, "Vzz_axis": "along c", "isotope": "39K", "quadrupole_coupling_size_MHz": 1.95, "highest_NQR_line_MHz": 0.992}, "Ce": {"Vzz_1e21_V_per_m2": 5.45, "asymmetry": 0.0}, "Y": {"Vzz_1e21_V_per_m2": 1.25, "asymmetry": 0.28}, "Se1": {"Vzz_1e21_V_per_m2": 0.35, "asymmetry": 0.0}, "Se2": {"Vzz_1e21_V_per_m2": 0.21, "asymmetry": 0.12}}}, "ground_state": {"method": "r²SCAN+rVV10", "program": "dft", "energy_above_hull_meV_per_atom": 33, "magnetic_order": "none"}, "notes_on_the_results": {"notes": ["The remaining notes are on the crystal's structure and ground state.", "Its Ce comes out tetravalent, with no moment, which is doubtful in a compound without N, O, F or Cl: in our tests Ce was trivalent in all 30 such compounds that had a gap and a measured structure, though most of their formulas ask for that. So the real crystal, if it exists, may have moments on Ce, and then a narrower gap or none, whatever the method's usual error."]}, "run_times": {"this_property": ["r²SCAN+rVV10 single point with electric field gradients (15 atoms, 108 k-points): 82 s on 4 vCPUs (Intel Xeon)."]}}